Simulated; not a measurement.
{"formula": "Au5Ge2Te7", "space_group": "C2", "property": "electric field gradients and quadrupole couplings", "method": {"name": "r²SCAN+rVV10", "program": "dft", "known_error": "These runs use's own PAW data, which differ from the ground state's."}, "notes": ["The gradients are for atoms at rest. Vzz is the tensor's principal value of largest size. A coupling is the size of eQVzz/h, for the isotope's tabulated quadrupole moment Q (Stone, IAEA, INDC(NDS)-0833, 2021). A site's number counts its element's sites in the structure's order.", "Spin–orbit coupling is left out, which can move the gradients at and beside Au and Te. In our tests it moved some heavy elements' by next to nothing, and Bi's in Bi₂Se₃ by over half.", "At Ge, Te1, Te2, Te3 and Te4, a coarser mesh of k-points may change the gradient by up to a quarter, or by 0.04 × 10²¹ V/m² where it is small."], "values": {"sites": {"Au1": {"Vzz_1e21_V_per_m2": 9.26, "asymmetry": 0.22, "Vzz_axis": "at 69° to its shortest bond (to Te)", "isotope": "197Au", "quadrupole_coupling_size_MHz": 123, "highest_NQR_line_MHz": 61.7}, "Au2": {"Vzz_1e21_V_per_m2": 5.45, "asymmetry": 0.61, "Vzz_axis": "at 80° to its shortest bond (to Te)", "isotope": "197Au", "quadrupole_coupling_size_MHz": 72.1, "highest_NQR_line_MHz": 38.2}, "Au3": {"Vzz_1e21_V_per_m2": 5.24, "asymmetry": 0.2, "Vzz_axis": "at 85° to its shortest bond (to Te)", "isotope": "197Au", "quadrupole_coupling_size_MHz": 69.4, "highest_NQR_line_MHz": 34.9}, "Ge": {"Vzz_1e21_V_per_m2": 3.74, "asymmetry": 0.28, "isotope": "73Ge", "quadrupole_coupling_size_MHz": 17.7, "highest_NQR_line_MHz": 2.94}, "Te1": {"Vzz_1e21_V_per_m2": -36.5, "asymmetry": 0.55}, "Te2": {"Vzz_1e21_V_per_m2": 34.5, "asymmetry": 0.02}, "Te3": {"Vzz_1e21_V_per_m2": 34.9, "asymmetry": 0.08}, "Te4": {"Vzz_1e21_V_per_m2": 35.5, "asymmetry": 0.15}}}, "structure": {"cell": {"a": 13.766, "b": 6.241, "c": 9.811, "beta": 98.51}, "sites": [["Au", "2a", 0, 0, 0], ["Au", "4c", 0.1406, 0.0358, 0.4342], ["Au", "4c", 0.206, 0.5251, 0.1407], ["Ge", "4c", 0.0735, 0.5096, 0.7157], ["Te", "2b", 0, 0.7635, 0.5], ["Te", "4c", 0.0668, 0.267, 0.2122], ["Te", "4c", 0.1456, 0.7686, 0.919], ["Te", "4c", 0.2188, 0.2792, 0.6469]], "relaxed_in": "r²SCAN+rVV10", "starting_structure": "a guess, made by putting other elements into a known structure and scaling its cell"}, "ground_state": {"method": "r²SCAN+rVV10", "program": "dft", "energy_above_hull_meV_per_atom": 84, "magnetic_order": "none"}, "notes_on_the_results": {"notes": ["By Löwdin's projections in the DFT code, Au1's d orbitals hold 9.74 electrons, and dxy + dx²−y² − (dxz + dyz)/2 − dz² is 0.00, with z along the axis of Vzz; Au2's d orbitals hold 9.75 electrons, and dxy + dx²−y² − (dxz + dyz)/2 − dz² is −0.01, with z along the axis of Vzz; Au3's d orbitals hold 9.74 electrons, and dxy + dx²−y² − (dxz + dyz)/2 − dz² is −0.01, with z along the axis of Vzz. These counts move charge from anions to cations, so they compare only between sites with like neighbours, and to about 0.03 electron. A positive imbalance makes Vzz more positive, but uneven p orbitals, which aren't counted, often outweigh it.", "The gradient at Au1, Au2 and Au3 is less sure than the known error says. Those of linear gold(I) were 11 to 38% too small, and those of square-planar gold(III) up to 1.9 mm/s off, most of all where the measured one is near zero."]}, "run_times": {"this_property": ["r²SCAN+rVV10 single point with electric field gradients (14 atoms, 480 k-points): 94 s on 16 vCPUs (Intel Xeon).", "r²SCAN+rVV10 single point with electric field gradients on a coarser k-mesh as a check (14 atoms, 240 k-points): 4.7 min on 4 vCPUs (Intel Xeon).", "r²SCAN+rVV10 single point (14 atoms, 240 k-points): 40 s on 16 vCPUs (AMD EPYC).", "Together these used 54 vCPU-minutes."]}}